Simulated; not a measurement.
{"material": "amorphous SiO₂/largely crystalline HfO₂ with an oxide layer of 75% Dy and 25% Nb", "family": "dipole layers between amorphous silica and largely crystalline hafnia", "design": {"dopant": "Dy", "codopant": "Nb", "share": 25}, "added_cations_1e14_per_cm2": {"Dy": 5.44, "Nb": 1.81}, "method": "Learned potentials made this structure. NEP89 quenched the two films, and PET-MAD relaxed them, and then, with every mass set to 25 u, melted the middle of the stack at 5000 K, held it at 3200 K for 4.5 ps, cooled it to 1400 K in 9 ps and then to 100 K, and relaxed it. r²SCAN in our DFT code at 500 eV (PAW, Γ point, dipole correction) then relaxed it for up to 12 steps, towards 0.12 eV/Å. Atoms tagged 0 stayed where the potentials put them, and those tagged 2 moved as one body. The undoped stacks' and crystalline oxides' values were calculated beforehand in our DFT code, with the same PAW files. A threshold shift is the vacuum step of a blank, which is the same stack with a layer of HfO₂, less this stack's. The learned potential is poor for open 4f shells, so it melted Y in place of Dy, and only the DFT relaxation tells the two apart. There Dy is trivalent, with its 4f electrons held in the core, so their levels are left out of the gap.", "check_against_measurements": "This method missed its check: for six elements, differences between mean shifts were 0.32 V off, where 0.25 was allowed and predicting no change gives 0.44. That supports a large change's direction, and not its size. The other quantities are unchecked. Measured with Dy alone, in other stacks: about −0.25 V from a 1 nm cap, of which an unknown share reached the interface (Van Elshocht et al., Journal of Vacuum Science and Technology B 27, 209, 2009). No measured shift was compared for Nb.", "limits": "There is no silicon channel, gate metal or fixed charge, and the layer was put at the interface by hand. The potentials have no explicit long-range electrostatics. PET-MAD's energies favour large dipoles more than r²SCAN's do, so it probably exaggerates differences between layers. The slab's free faces can set its gap. The melt's height is fixed by an assumed volume for each oxide, which the added thickness mostly repeats.", "note": "This is one small glass. Its step scatters from glass to glass by 0.6 to 1.2 V, depending on the layer, so only the mean of many is a prediction. A state's shares are as our DFT code divides it among the atoms, and another division would give other shares.", "caution": "Some of these results are doubtful; see the notes after them.", "zero_of_the_shifts": "The blank only adds HfO₂ to HfO₂, which should shift nothing, yet its vacuum step lies 0.26 ± 0.05 V from that of the stack with no layer, for an unknown cause. So the zero of these shifts is unsure by about that much, and those from the blank were mostly more negative than the measured ones.", "threshold_shift_of_all_cells_V": {"mean": -0.32, "standard_error": 0.066, "cells": 128, "mean_from_the_stack_with_no_layer": -0.056}, "r2SCAN": {"vacuum_step_hafnia_less_silica_eV": -0.818, "slab_gap_eV": 3.847, "highest_filled_state_shares": {"O": 0.96, "Si": 0.0, "Hf": 0.04, "Dy": 0.0, "Nb": 0.0}, "lowest_empty_state_shares": {"O": 0.33, "Si": 0.0, "Hf": 0.05, "Dy": 0.03, "Nb": 0.58}, "threshold_shift_V": -0.884, "largest_force_left_eV_per_angstrom": 0.259, "dopants": {"Dy": {"effective_coordination_number": 5.05, "oxygen_bond_angstrom": 2.272, "share_of_its_oxygens_on_Si": 0.26, "share_of_its_oxygens_on_Hf": 0.52}, "Nb": {"effective_coordination_number": 4.43, "oxygen_bond_angstrom": 1.928, "share_of_its_oxygens_on_Si": 0.0, "share_of_its_oxygens_on_Hf": 0.6}}, "Si_O_Si_bridges": 46, "oxygens_on_one_Si": 4, "O_O_bonds": 0}, "structure_from_the_learned_potentials": {"cell_angstrom": [10.5, 10.5, 29.0], "elements": "O O O O O Si Si Si Si O Si Si O O O O O O O O Si Si O O Si Si O O O O Si O O Si Si O O Si O O Si Si Si Si O Si O O O O O O Si Si O O O Si O O O O O Si O O O O O Si O O Hf O Hf Hf Hf Hf O O O O O O O O O O O Hf O O O O O O O O O O O O O O Hf Hf Hf O O O O O Hf Hf Hf O O O O O Hf Hf Hf Hf Hf Hf O Hf O Hf Hf O O O O O Hf Hf O O Hf O O O Dy Dy O O Nb O O Nb O Dy O O Dy O Dy O O O O Dy O O", "tags": "0110100111100100111001010110001111000011111110111000011100000000001110012211112111212112212221211212122112122121212112121221222211221111212221121111111111111111111111", "positions_angstrom": [[1.5, 6.109, 8.469], [9.802, 1.964, 11.853], [1.442, 9.385, 12.391], [9.453, 1.032, 5.142], [0.003, 7.312, 12.184], [4.208, 8.184, 6.147], [9.647, 2.476, 5.937], [9.471, 6.204, 11.57], [0.351, 8.748, 11.414], [3.723, 9.161, 10.303], [7.382, 4.259, 9.412], [3.072, 6.487, 8.336], [7.533, 4.379, 7.838], [9.774, 4.712, 12.146], [8.498, 3.562, 5.524], [2.8, 2.696, 7.461], [2.284, 1.48, 9.781], [0.971, 3.517, 10.593], [5.679, 7.643, 11.249], [9.347, 2.106, 7.5], [7.524, 4.675, 6.252], [9.957, 3.454, 11.123], [7.769, 8.031, 7.581], [3.62, 3.521, 10.874], [6.704, 9.218, 7.611], [0.209, 7.026, 8.872], [7.97, 6.58, 12.063], [3.265, 4.152, 5.377], [8.193, 6.123, 5.868], [9.105, 8.671, 5.341], [2.275, 2.588, 10.991], [7.608, 0.808, 12.199], [8.951, 0.705, 9.669], [5.981, 1.056, 12.415], [9.963, 10.041, 5.654], [0.976, 9.902, 5.134], [5.645, 8.907, 6.426], [2.952, 1.328, 8.326], [5.354, 0.438, 11.077], [2.133, 1.907, 12.42], [6.555, 6.308, 11.298], [4.061, 7.692, 10.943], [8.936, 0.688, 11.269], [5.178, 3.679, 11.257], [9.741, 6.226, 9.936], [2.338, 2.895, 5.905], [9.594, 9.777, 11.671], [3.703, 6.597, 9.806], [7.048, 5.78, 9.85], [3.351, 7.867, 7.5], [0.69, 3.065, 5.772], [9.98, 10.101, 7.276], [4.397, 5.188, 6.015], [4.862, 10.172, 9.744], [5.973, 9.226, 9.052], [5.62, 5.109, 11.899], [5.934, 4.643, 5.812], [2.359, 10.478, 5.749], [3.961, 5.355, 7.583], [3.424, 9.337, 5.327], [2.252, 0.192, 7.381], [2.692, 1.472, 5.154], [4.458, 0.77, 8.59], [8.807, 7.499, 6.474], [10.143, 7.243, 7.337], [4.354, 6.725, 5.4], [0.562, 8.37, 9.816], [8.728, 3.591, 10.066], [6.12, 3.374, 9.95], [9.003, 0.622, 8.057], [7.481, 0.161, 7.628], [8.291, 8.748, 14.762], [3.977, 4.996, 23.437], [5.127, 3.245, 23.862], [8.067, 8.485, 19.703], [5.563, 3.654, 18.716], [0.26, 6.963, 18.036], [10.117, 0.096, 17.583], [10.377, 3.255, 23.866], [1.408, 3.224, 20.218], [3.943, 0.02, 19.433], [4.449, 5.446, 18.996], [2.685, 3.253, 23.813], [2.754, 3.001, 15.262], [5.448, 4.996, 22.048], [6.776, 3.307, 20.296], [9.422, 8.648, 17.64], [5.447, 8.498, 22.046], [10.374, 10.254, 23.861], [5.698, 10.129, 18.211], [7.932, 10.252, 23.811], [7.974, 8.502, 21.854], [5.448, 1.499, 22.043], [1.603, 5.658, 14.738], [2.682, 10.25, 23.808], [6.694, 10.171, 20.091], [10.389, 5.073, 18.78], [2.726, 1.505, 21.853], [1.833, 6.844, 19.975], [2.725, 8.503, 21.849], [9.063, 1.816, 17.837], [5.124, 10.248, 23.858], [5.122, 6.746, 23.861], [1.538, 8.847, 17.924], [3.095, 9.275, 16.557], [1.313, 10.254, 22.335], [2.609, 1.495, 19.736], [7.976, 5.0, 21.856], [10.373, 6.751, 23.862], [7.233, 10.079, 16.728], [7.93, 6.755, 23.812], [6.767, 8.17, 18.109], [6.566, 3.249, 22.336], [7.953, 1.574, 19.652], [1.316, 3.255, 22.338], [1.548, 10.218, 20.296], [7.066, 6.708, 20.291], [7.977, 1.504, 21.855], [3.921, 3.023, 19.653], [7.934, 3.252, 23.813], [2.582, 4.907, 19.42], [3.975, 8.498, 23.434], [9.225, 8.501, 23.439], [8.505, 5.18, 19.862], [6.562, 6.748, 22.337], [9.228, 5.001, 23.44], [2.681, 6.753, 23.804], [3.98, 1.498, 23.437], [9.144, 10.359, 19.473], [0.112, 3.083, 18.439], [6.564, 10.25, 22.336], [0.197, 8.503, 22.049], [4.183, 8.414, 18.202], [7.45, 4.706, 18.216], [9.515, 7.078, 19.7], [2.109, 3.621, 17.878], [9.229, 1.504, 23.44], [2.732, 8.734, 19.705], [0.198, 1.507, 22.05], [2.726, 4.998, 21.851], [1.311, 6.752, 22.333], [7.171, 2.641, 15.316], [6.259, 1.665, 18.352], [0.196, 5.002, 22.047], [7.986, 4.521, 16.153], [2.14, 7.612, 13.901], [5.558, 2.63, 12.444], [9.372, 6.483, 16.546], [7.987, 7.981, 16.348], [3.72, 7.676, 15.624], [3.313, 7.307, 12.273], [1.7, 4.345, 16.026], [4.407, 0.302, 16.658], [4.939, 6.522, 17.125], [1.996, 9.646, 14.979], [10.041, 0.507, 15.536], [7.866, 0.551, 14.948], [9.243, 3.162, 19.963], [1.087, 0.634, 13.77], [2.029, 5.983, 17.418], [1.162, 1.229, 18.225], [5.711, 0.591, 13.92], [5.208, 4.096, 16.739], [4.949, 2.27, 15.478], [10.419, 3.753, 16.344], [6.821, 6.495, 15.926]]}, "structure_after_r2SCAN": {"cell_angstrom": [10.5, 10.5, 29.0], "elements": "O O O O O Si Si Si Si O Si Si O O O O O O O O Si Si O O Si Si O O O O Si O O Si Si O O Si O O Si Si Si Si O Si O O O O O O Si Si O O O Si O O O O O Si O O O O O Si O O Hf O Hf Hf Hf Hf O O O O O O O O O O O Hf O O O O O O O O O O O O O O Hf Hf Hf O O O O O Hf Hf Hf O O O O O Hf Hf Hf Hf Hf Hf O Hf O Hf Hf O O O O O Hf Hf O O Hf O O O Dy Dy O O Nb O O Nb O Dy O O Dy O Dy O O O O Dy O O", "tags": "0110100111100100111001010110001111000011111110111000011100000000001110012211112111212112212221211212122112122121212112121221222211221111212221121111111111111111111111", "positions_angstrom": [[1.5, 6.109, 8.469], [9.898, 1.98, 11.792], [1.452, 9.455, 12.302], [9.453, 1.032, 5.142], [0.027, 7.331, 12.156], [4.208, 8.184, 6.147], [9.647, 2.476, 5.937], [9.493, 6.217, 11.546], [0.356, 8.794, 11.382], [3.729, 9.161, 10.296], [7.405, 4.261, 9.416], [3.072, 6.487, 8.336], [7.533, 4.379, 7.838], [9.815, 4.725, 12.125], [8.498, 3.562, 5.524], [2.8, 2.696, 7.461], [2.261, 1.492, 9.754], [1.006, 3.59, 10.511], [5.68, 7.633, 11.26], [9.347, 2.106, 7.5], [7.524, 4.675, 6.252], [10.012, 3.477, 11.082], [7.769, 8.031, 7.581], [3.655, 3.565, 10.765], [6.704, 9.218, 7.611], [0.214, 7.036, 8.865], [7.99, 6.572, 12.041], [3.265, 4.152, 5.377], [8.193, 6.123, 5.868], [9.105, 8.671, 5.341], [2.3, 2.648, 10.918], [7.66, 0.946, 12.115], [8.992, 0.738, 9.647], [6.027, 1.048, 12.308], [9.963, 10.041, 5.654], [0.976, 9.902, 5.134], [5.645, 8.907, 6.426], [2.952, 1.328, 8.326], [5.428, 0.441, 10.977], [2.195, 1.98, 12.334], [6.563, 6.304, 11.3], [4.068, 7.689, 10.929], [9.003, 0.714, 11.241], [5.188, 3.676, 11.236], [9.739, 6.235, 9.917], [2.338, 2.895, 5.905], [9.536, 9.746, 11.594], [3.742, 6.598, 9.782], [7.036, 5.777, 9.844], [3.351, 7.867, 7.5], [0.69, 3.065, 5.772], [9.98, 10.101, 7.276], [4.397, 5.188, 6.015], [4.861, 10.148, 9.707], [5.963, 9.187, 9.034], [5.651, 5.087, 11.904], [5.934, 4.643, 5.812], [2.359, 10.478, 5.749], [3.961, 5.355, 7.583], [3.424, 9.337, 5.327], [2.252, 0.192, 7.381], [2.692, 1.472, 5.154], [4.458, 0.77, 8.59], [8.807, 7.499, 6.474], [10.143, 7.243, 7.337], [4.354, 6.725, 5.4], [0.562, 8.379, 9.785], [8.769, 3.619, 10.046], [6.177, 3.344, 9.974], [9.003, 0.622, 8.057], [7.481, 0.161, 7.628], [8.165, 8.773, 14.395], [3.833, 4.88, 23.022], [4.983, 3.129, 23.446], [7.984, 8.319, 19.293], [5.381, 3.489, 18.278], [0.158, 6.779, 17.727], [9.934, -0.058, 17.279], [10.232, 3.138, 23.45], [1.232, 3.139, 19.821], [3.766, -0.058, 18.845], [4.38, 5.327, 18.647], [2.54, 3.136, 23.397], [2.585, 2.435, 15.0], [5.303, 4.88, 21.632], [6.663, 3.267, 19.849], [9.337, 8.45, 17.425], [5.302, 8.382, 21.63], [10.229, 10.137, 23.445], [5.661, 9.989, 17.8], [7.787, 10.136, 23.396], [7.829, 8.386, 21.438], [5.304, 1.383, 21.628], [1.853, 5.328, 14.444], [2.538, 10.133, 23.393], [6.554, 10.009, 19.676], [9.831, 4.875, 18.031], [2.582, 1.388, 21.438], [1.647, 6.682, 19.609], [2.58, 8.387, 21.433], [8.931, 1.73, 17.48], [4.98, 10.132, 23.443], [4.977, 6.63, 23.445], [1.48, 8.614, 17.605], [3.092, 9.098, 16.308], [1.168, 10.138, 21.92], [2.469, 1.388, 19.312], [7.831, 4.884, 21.441], [10.228, 6.634, 23.446], [7.463, 10.06, 16.58], [7.786, 6.639, 23.396], [6.69, 7.998, 17.589], [6.421, 3.132, 21.921], [7.821, 1.462, 19.264], [1.171, 3.139, 21.922], [1.47, 10.1, 19.894], [6.876, 6.62, 19.849], [7.832, 1.388, 21.44], [3.813, 2.919, 19.364], [7.79, 3.136, 23.397], [2.558, 4.78, 19.085], [3.83, 8.381, 23.019], [9.081, 8.385, 23.024], [8.204, 4.998, 19.412], [6.417, 6.632, 21.921], [9.084, 4.884, 23.025], [2.536, 6.637, 23.389], [3.836, 1.382, 23.021], [9.017, 10.264, 19.17], [-0.022, 2.949, 18.096], [6.419, 10.133, 21.92], [0.052, 8.387, 21.634], [4.178, 8.232, 17.944], [7.103, 4.688, 17.725], [9.37, 6.84, 19.387], [2.039, 3.373, 17.602], [9.084, 1.387, 23.025], [2.639, 8.592, 19.327], [0.054, 1.391, 21.634], [2.582, 4.882, 21.436], [1.166, 6.636, 21.917], [7.146, 2.66, 15.088], [6.117, 1.547, 17.958], [0.052, 4.886, 21.632], [8.171, 4.476, 15.835], [2.019, 7.452, 13.787], [5.478, 2.59, 12.432], [9.484, 6.515, 15.952], [8.006, 7.875, 15.925], [3.682, 7.492, 15.399], [3.28, 7.284, 12.219], [1.78, 4.019, 15.714], [4.474, 0.075, 16.201], [5.063, 6.389, 16.82], [1.878, 9.447, 14.851], [10.031, 0.452, 15.269], [7.901, 0.581, 14.755], [9.104, 3.036, 19.612], [1.266, 0.732, 13.829], [1.84, 5.712, 17.184], [0.984, 1.065, 17.865], [5.771, 0.467, 13.76], [4.754, 3.938, 16.364], [4.903, 2.134, 15.119], [10.473, 3.552, 15.859], [6.899, 6.355, 15.485]]}, "notes_on_the_results": {"known_limit": "Where our DFT code holds a lanthanide's 4f shell in the core, it uses pslibrary's PAW files with an added f projector. That projector was set by agreement with VASP, so a repeat in VASP isn't wholly independent. "}, "run_times": ["melt and quench of 2 cells with the learned potential PET-MAD, 64 runs (166 atoms): 2,020 to 5,031 s each on 4 vCPUs (AMD EPYC, Intel Xeon).", "r²SCAN relaxation in our DFT code, 128 runs (166 atoms): 117 to 952 s each on 16 vCPUs (AMD EPYC, Intel Xeon).", "HSE06 single point in our DFT code, 4 runs (166 atoms): 514 to 1,185 s each on 16 vCPUs (AMD EPYC, Intel Xeon)."]}